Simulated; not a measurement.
{"formula": "Ca3AuZn3", "space_group": "C2/m", "property": "electric field gradients and quadrupole couplings", "method": {"name": "r²SCAN", "program": "dft", "known_error": "These runs use's own PAW data, which differ from the ground state's."}, "notes": ["The gradients are for atoms at rest. Vzz is the tensor's principal value of largest size. A coupling is the size of eQVzz/h, for the isotope's tabulated quadrupole moment Q (Stone, IAEA, INDC(NDS)-0833, 2021). A site's number counts its element's sites in the structure's order.", "Spin–orbit coupling is left out, which can move the gradients at and beside Au. In our tests it moved some heavy elements' by next to nothing, and Bi's in Bi₂Se₃ by over half."], "caution": "Some of these results are doubtful; see the notes after them.", "structure": {"cell": {"a": 10.804, "b": 4.355, "c": 15.101, "beta": 108.64}, "sites": [["Ca", "4i", 0.0365, 0, 0.3863], ["Ca", "4i", 0.1098, 0, 0.9228], ["Ca", "4i", 0.2525, 0, 0.2353], ["Au", "4i", 0.2564, 0, 0.6116], ["Zn", "4i", 0.3672, 0, 0.4626], ["Zn", "4i", 0.405, 0, 0.9229], ["Zn", "4i", 0.4543, 0, 0.7695]], "relaxed_in": "r²SCAN", "starting_structure": "a calculated one from the Alexandria database"}, "values": {"sites": {"Ca1": {"Vzz_1e21_V_per_m2": 1.25, "asymmetry": 0.46, "isotope": "43Ca", "quadrupole_coupling_size_MHz": 1.23, "highest_NQR_line_MHz": 0.258}, "Ca2": {"Vzz_1e21_V_per_m2": 0.6, "asymmetry": 0.68, "isotope": "43Ca", "quadrupole_coupling_size_MHz": 0.59, "highest_NQR_line_MHz": 0.12}, "Ca3": {"Vzz_1e21_V_per_m2": 1.05, "asymmetry": 0.19, "isotope": "43Ca", "quadrupole_coupling_size_MHz": 1.04, "highest_NQR_line_MHz": 0.222}, "Au": {"Vzz_1e21_V_per_m2": -11.4, "asymmetry": 0.83, "Vzz_axis": "towards a neighbouring Zn", "isotope": "197Au", "quadrupole_coupling_size_MHz": 151, "highest_NQR_line_MHz": 83.7}, "Zn1": {"Vzz_1e21_V_per_m2": 3.23, "asymmetry": 0.01, "isotope": "67Zn", "quadrupole_coupling_size_MHz": 9.54, "highest_NQR_line_MHz": 2.86}, "Zn2": {"Vzz_1e21_V_per_m2": -4.99, "asymmetry": 0.51, "isotope": "67Zn", "quadrupole_coupling_size_MHz": 14.7, "highest_NQR_line_MHz": 4.22}, "Zn3": {"Vzz_1e21_V_per_m2": -5.06, "asymmetry": 0.55, "isotope": "67Zn", "quadrupole_coupling_size_MHz": 14.9, "highest_NQR_line_MHz": 4.26}}}, "ground_state": {"method": "r²SCAN", "program": "dft", "energy_above_hull_meV_per_atom": 51, "magnetic_order": "none"}, "notes_on_the_results": {"notes": ["By Löwdin's projections in the DFT code, Au's d orbitals hold 9.73 electrons, and dxy + dx²−y² − (dxz + dyz)/2 − dz² is +0.01, with z along the axis of Vzz. These counts move charge from anions to cations, so they compare only between sites with like neighbours, and to about 0.03 electron. A positive imbalance makes Vzz more positive, but uneven p orbitals, which aren't counted, often outweigh it.", "The gradient at Au is less sure than the known error says. Those of linear gold(I) were 11 to 38% too small, and those of square-planar gold(III) up to 1.9 mm/s off, most of all where the measured one is near zero.", "At Ca1, Ca2, Ca3, Zn1, Zn2 and Zn3, a coarser mesh of k-points may change the gradient by up to a quarter, or by 0.04 × 10²¹ V/m² where it is small.", "Where the asymmetry is near 1, Vzz's sign and axis say little."]}, "run_times": {"this_property": ["r²SCAN single point with electric field gradients (14 atoms, 720 k-points): 92 s on 16 vCPUs (Intel Xeon).", "r²SCAN single point with electric field gradients on a coarser k-mesh as a check (14 atoms, 288 k-points): 1.8 min on 4 vCPUs (Intel Xeon).", "r²SCAN single point (14 atoms, 288 k-points): 31 s on 16 vCPUs (Intel Xeon).", "Together these used 40 vCPU-minutes."]}}